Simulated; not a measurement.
{"formula": "Zn3SeS2", "space_group": "Cc", "property": "point defect", "of": {"defect": "F on Se's site"}, "method": {"name": "r²SCAN supercell at one k-point, searched from several starting structures in PBEsol, corrected for its size, and set against HSE06's band edges", "program": "VASP 6.6.1, with our DFT code for the band edges and the permittivity, and pydefect 0.10.1 for the correction", "known_error": "Twenty donors' levels were 0.15 eV from measured ones on average, but the seven deeper than 0.1 eV were 0.4 off and the worst 1.4; formation energies were 0.5 eV off for Schottky and Frenkel pairs, nearly all in halides, and a like calculation of neutral oxygen vacancies was 0.8 eV off."}, "notes": ["The remaining notes are on the crystal's structure and ground state.", "The gap in r²SCAN is typically 20 to 30% too narrow, by our tests."], "caution": "Some of these results are doubtful; see the notes after them.", "structure": {"cell": {"a": 6.712, "b": 11.63, "c": 6.71, "beta": 109.46}, "sites": [["Zn", "4a", 0, 0.0828, 0], ["Zn", "4a", 0.0152, 0.2437, 0.5009], ["Zn", "4a", 0.0183, 0.4102, 0.0132], ["Se", "4a", 0.386, 0.0848, 0.1288], ["S", "4a", 0.3857, 0.2524, 0.6301], ["S", "4a", 0.3865, 0.417, 0.1297]], "relaxed_in": "r²SCAN", "starting_structure": "a calculated one from the Alexandria database"}, "values": {"host_band_gap_eV": 2.98, "stable_charges": [1, -1], "transition_levels": [{"charges": "+1/-1", "above_valence_band_eV": 2.24, "below_conduction_band_eV": 0.74}], "formation_energy_with_fermi_level_at_valence_band_top_eV": {"+1": -0.37, "-1": 4.12}, "formation_energy_with_fermi_level_in_mid_gap_eV": 1.12, "growth_for_these_energies": {"favours_the_defect": "most", "chemical_potentials_from_elements_at_0_K_eV": {"F": -3.89, "Se": -1.7}, "in_equilibrium_with": ["the phases into which the crystal would decompose, in its place", "elemental Zn", "solid ZnSe from the Materials Project", "solid ZnF₂ from the Materials Project"]}}, "ground_state": {"method": "r²SCAN", "program": "our DFT code", "energy_above_hull_meV_per_atom": 6, "magnetic_order": "none"}, "notes_on_the_results": {"notes": ["Charges from +1 to −1 were calculated, in a supercell of 48 atoms whose images lie 10.3 Å apart. There, at one mean-value k-point, away from Γ, VASP relaxed 13 defect structures with PBEsol, and then, with r²SCAN, the best at each charge that the defect held. A relaxation stops, often at its first step in the second functional, once it is predicted to gain under 4 meV more in the first or 8 meV in the second, and that gain is counted. One that runs out of steps may have up to 50 meV left. The size correction (after Kumagai and Oba) uses a static permittivity of 8.9.", "Aligned by the mean electrostatic potential, HSE06's valence-band top lies 0.40 eV below r²SCAN's, and its conduction-band bottom 0.20 eV above r²SCAN's, whose gap is 2.38 eV with the supercell's settings. Unless it is said below, a deep level stays put while those edges move, so its depth changes by that edge's shift.", "The level (+1/−1) takes more than one electron at once (negative U), and there the charge 0 lies 0.23 eV higher with its electron self-trapped (and its self-interaction taken out).", "At a charge of +1, it has 2 Zn at 2.05 Å, where Se had 4 Zn at 2.44 Å (of which 2 Zn are now 2.99 to 3.35 Å away), and lies 0.6 Å off the site. At a charge of −1, it has 2 Zn at 1.98 Å, where Se had 4 Zn at 2.44 Å (of which 2 Zn are now 2.88 to 2.91 Å away), and lies 1.2 Å off the site, and 2 Zn atoms have moved 0.7 to 0.8 Å towards the defect's site.", "These energies put the crystal 6 meV per atom above its competing phases of other formulas, which is within the functional's error, so it is taken as level with them, which narrows the chemical potentials' range or fixes them.", "The following capture's numbers are only for information, and aren't settled, since one of its two states is never stable. At a charge of 0 the defect can capture a hole from the valence-band top, which frees 2.47 eV. The atoms then move, by 8.7 amu^½ Å in mass-weighted distance, and give 1.34 eV to phonons, so the emission peaks at 1.13 eV. Of that relaxation, 0.14 eV is the correction for the cell's size, mostly for the ions' polarisation beyond it. The motion and its forces are only those within the cell. By the forces that set off that motion, the phonons' mean energy is 21 meV, and so the Huang–Rhys factor is 65. That makes the band 0.39 eV wide at half its height in the cold, and 0.63 eV at 300 K. The two states' parabolas cross 0.24 eV up, which is the classical barrier to capture without light. Any error in HSE06's gap passes into these energies. This capture is at the level (+1/0), 2.47 eV above the valence-band top and 0.51 eV below the conduction-band bottom. That isn't among the levels above, since the state at a charge of 0 misses being stable by 0.23 eV where it comes nearest. In that state the electron traps itself. It is shared by two Zn, which close from 4.57 to 3.24 Å and hold 22% of its orbital each.", "With the Fermi level at the valence-band top, the formation energy is 2.10 eV at a charge of 0. By these runs that charge is never stable.", "F₂ is taken as no richer than at 1000 K and 1 bar, and all else is at 0 K. With the Fermi level less than 0.37 eV above the valence-band top its energy is below zero, so it would form until it had pushed the Fermi level back.", "Only the nearest neighbours are listed, so longer bonds may be left out. HSE06 often makes so wide a gap too narrow, by a few tenths of an eV or, in the widest, by over 2 eV, so levels may lie further from one edge or both than is given, and one just inside the true gap may be missed. The edges' error also passes into the formation energies of charged states, and of those with a shallow or localised carrier."]}, "run_times": {"this_property": ["Our DFT code, r²SCAN single point (12 atoms, 36 k-points): 7 s on 4 vCPUs (Intel Xeon 6975P-C).", "Our DFT code, HSE06 single point with band energies (12 atoms, 36 k-points, bands at 1 k-point): 80 s on 16 vCPUs (AMD EPYC).", "Our DFT code, r²SCAN single point with band energies (12 atoms, 100 k-points, bands at 4 k-points): 27 s on 4 vCPUs (AMD EPYC).", "Our DFT code, r²SCAN DFPT Γ-point phonons, permittivity and Born charges with their ground state (12 atoms, 4×4×4 k-mesh, further k-points of its own for the field's response): 79 s on 16 vCPUs (AMD EPYC).", "pydefect, finite-size charge corrections, 18 runs: 2 to 3 s each on 4 vCPUs, summing to 38 s.", "Its runs, timed or not, include those on the perfect crystal, and any on an element, but not those behind its hull of competing phases."]}}